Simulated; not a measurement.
{"property": "core-level binding energies and their shifts (XPS)", "surface": "hydroxylated monoclinic HfO₂(-111), with 2.3 terminal OH and 2.3 bridging OH per nm²", "species": "What this step leaves on the surface.", "step": "Later ligand exchange, on hydroxylated monoclinic HfO₂(-111), with 2.3 terminal OH and 2.3 bridging OH per nm²: first Sn(NMe₂)₄ binds at O–H and loses NMe₂ as HNMe₂; and in this step the grafted group loses NMe₂ as HNMe₂ to another O–H", "equation": "O–H* + O–Sn(NMe₂)₃* → (O)₂Sn(NMe₂)₂* + HNMe₂", "notation": "A star marks what is bound to the surface. The atoms before a grafted atom count the surface's hydrogens that its ligands have taken, and it may be bonded to more. NMe₂ is dimethylamido.", "molecules": ["Sn(NMe₂)₄, tetrakis(dimethylamido)tin (TDMASn)", "HNMe₂, dimethylamine"], "structure_from": "r²SCAN+rVV10 in our DFT code relaxed it, after a search with a learned potential. In that functional the step's energy is +1.68 eV, where a negative one is downhill. That doesn't show that the step occurs, and the product may have lower forms.", "series": ["Core levels after a step on several surfaces: first Sn(NMe₂)₄ binds at X–H and loses NMe₂ as HNMe₂; and in this step the grafted group loses NMe₂ as HNMe₂ to another X–H, changing the surface", "Core levels after a step on hydroxylated monoclinic HfO₂(-111), with 2.3 terminal OH and 2.3 bridging OH per nm²: first M(NMe₂)₄ binds at O–H and loses NMe₂ as HNMe₂; and in this step the grafted group loses NMe₂ as HNMe₂ to another O–H, changing the central atom M", "Core levels after a step on hydroxylated monoclinic HfO₂(-111), with 2.3 terminal OH and 2.3 bridging OH per nm²: Sn(NMe₂)₄ loses one NMe₂ after another, the first as it arrives from the gas, changing the number of ligands already lost"], "slab": "The slab was cut from the bulk crystal, with 3 trilayers, of which the lowest is held. Water was split on it, at places that were sought with the learned potential PET-MAD and ranked in r²SCAN+rVV10. Its back has the same ending, which is held too. Here its cell has 78 O, 36 Hf, 22 H, Sn, 4 C and 2 N in all, on 1.31 nm², which makes 0.76 of the added species per nm². A terminal OH can lean over to bridge two Hf at almost no change of energy, so an adsorbate can move it. On the like face of ZrO₂ every OH is bridging.", "definition": "A binding energy is the energy that takes one electron out of that atom's core shell, with the other electrons relaxed and the nuclei held, as in the main line of an X-ray photoelectron spectrum (XPS). It counts from the clean face's vacuum level, with the substrate's own lines held where they are on the clean face, as spectra are aligned in practice. A measured spectrum counts from the sample's Fermi level, and so lies several eV lower, so it's the distances between the lines here, the substrate's included, that compare with one. A shift is this line less the other, so that a positive one is a higher binding energy. Its initial-state part is the change in the depth of the shell's Kohn–Sham level without a hole, and its final-state part is the rest, which is negative where the hole is better screened. Satellites, multiplets and vibrations are left out.", "method": "Plane-wave PAW DFT in VASP 6.6.1, in r²SCAN, HSE06 and PBEsol, all on that one structure, with a cutoff of 450 eV, real-space projectors, Gaussian smearing of 0.05 eV, the Γ point, and the Coulomb kernel cut off across the vacuum. The PAW files are O, Hf_sv_GW, H, Sn_d, C and N_GW. Each energy is the difference of two self-consistent total energies, with and without the hole (ΔSCF). The hole is spherical and has no spin, and the rest of the core is frozen. The runs have no spin. The electron leaves the slab. Our own classical correction turns the thin slab, with a hole in every cell, into a thick solid with one hole. It treats the hole as a charge in a layered dielectric (after Komsa and Pasquarello, Phys. Rev. Lett. 110, 095505, 2013), whose permittivity is the slab's own answer to a field in r²SCAN. With a hole the bands' fillings are held, with few or no empty bands, so VASP's warnings of too few bands and of their order are expected. The energy is minimised until a step gains under 3 meV, or for at most 16 steps (twice, if those still gain over 30), in PBEsol from the ground state's orbitals, and then in each other functional from the last one's. That aims at the state which grows out of the ground state, though where the hole pulls an empty level down, electrons can drift into it. Charges are Bader's, from critic2, and count the hole's own. They're only a rough guide to a shift, since a hole makes its atom's basin swell, and the border between two atoms of one element moves easily. So a species' gain of Bader electrons overstates what the hole draws from the slab, most of all where its atom is bonded to the surface. A bond here is a distance within about 0.4 Å of the sum of two covalent radii.", "scale": "The calculation gives only differences, so each functional is made to match one measured line of each element, which no shift depends on: Sn 3d5/2 at 484.9 eV from the Fermi level in white tin (as given by the X-Ray Data Booklet), with HSE06 made to match r²SCAN on SnMe4 gas instead; N 1s at 405.52 eV in NH3 gas (as given by Jana and Herbert, 2023); C 1s at 290.84 eV in CH4 gas (as given by Wang and Chong, 2025); Hf 4f7/2 at 14.2 eV from the Fermi level in hafnium (as given by the X-Ray Data Booklet), with HSE06 made to match r²SCAN on HfCl4 gas instead; O 1s at 539.9 eV in H2O gas (as given by Ozaki et al., 2016). ", "known_errors": "Our lab check was on OH, water and small molecules on oxides, half of them on TiO₂. r²SCAN missed 14 measured shifts between two lines of one element in one sample by 0.30 eV on average, or 11% of their mean size (HSE06 by 0.31 eV and PBEsol by 0.29 eV), and by 1.1 at most, and had the right sign in 14 of the 14 of 0.2 eV or more. It missed 4 distances between lines of unlike elements by 0.34 eV on average, or 0.16% (HSE06 by 0.26 eV and PBEsol by 0.53 eV), and by 0.5 at most. That met our own marks. It had no case like this one, with such a species on this sort of substrate, so these values' errors may be larger. A transition metal's own line in a compound is less sure: r²SCAN missed 6 measured shifts of Ti, Cr, Fe and Co between gases by 0.45 eV on average, or 18% (HSE06 by 0.30 eV). The scale of Sn and Hf is set in a metallic crystal, and carries over to other materials less well. On such scales r²SCAN's binding energies of gases were off from measurements by -0.1 to +0.1 eV for Sn, -1.2 to -0.3 eV for Ti, -1.1 to -0.3 eV for Cr, +0.3 to +0.4 eV for Fe and +0.2 to +0.9 eV for Co (at most 0.3%), and no other element was tested. A distance between such a line and another element's has that error too, and shifts between like compounds should be surer. On the molecules by which we chose the PAW files, r²SCAN's shifts differed on average from those of all-electron PySCF, whose whole core relaxes, by 0.03 eV for Sn (1%; 5 molecules; 0.17 eV in the final-state part alone), 0.04 eV for N (1%; 8 molecules; 0.02 eV in the final-state part alone), 0.05 eV for C (1%; 10 molecules; 0.03 eV in the final-state part alone), 0.04 eV for Hf (2%; 3 molecules; 0.25 eV in the final-state part alone) and 0.03 eV for O (2%; 8 molecules; 0.05 eV in the final-state part alone). In tests on a few insulators and semiconductors, a line moved by 0.03 eV on average and 0.16 at most with the holes twice as far apart, at the same coverage (21 holes, in PBEsol); by 0.03 eV on average and 0.10 at most with a thicker slab (9 holes, in PBEsol); by 0.01 eV on average and 0.08 at most with a finer k-mesh (15 holes, in PBEsol); by 0.03 eV on average and 0.13 at most with a cutoff of 600 eV and exact projectors (9 holes, in r²SCAN). Between our thin slabs of one compound, the distance of the substrate's own lines from each other varies by up to about 0.4 eV (0.7 in SrTiO₃). No shift of a surface species from a free molecule was checked against measurements, and such a one also has the error of the face's vacuum level. The lines are for this coverage, and include the field of the species in the other cells. In three PBEsol tests outside metals, a quarter of the coverage moved a line by 0.14 to 0.37 eV, or 14 to 27% of the species' change to the vacuum level. A line also depends on its structure: bonds 0.02 Å shorter moved one molecule's Hf 4f by 0.22 eV.", "doubts_on_the_structure": ["Each line's atom is described by its bonds in the structure that was used."], "substrate": {"about": "Its own lines are of a hole on one atom near the clean slab's middle, which is only 5 Å under its outermost atoms, moved by their initial-state shifts to the mean of that element's atoms there.", "binding_energy_eV": {"Hf 4f7/2": {"r²SCAN": 21.33, "HSE06": 21.31, "PBEsol": 20.97}, "O 1s": {"r²SCAN": 535.2, "HSE06": 535.2, "PBEsol": 535.35}}, "standard_deviation_of_those_atoms'_levels_in_r²SCAN_eV": {"Hf": 0.05, "O": 0.21}, "electronic_permittivity_in_the_slab's_middle_in_r²SCAN": 4.5, "change_of_the_vacuum_level_from_the_clean_face's_in_r²SCAN_eV": -0.65}, "lines": [{"line": "Sn 3d5/2", "atom": "Sn1", "which_is": "Sn in C4H12N2Sn, bonded to 2 N, and to 2 O of the surface", "atoms_like_it_with_itself": 1, "bond_lengths_ang": {"N": [2.02, 2.17], "surface O": [1.93, 2.01]}, "height_over_the_clean_face's_outermost_heavy_atom_ang": 0.6, "binding_energy_eV": {"r²SCAN": 491.85, "HSE06": 492.01, "PBEsol": 491.61}, "shifts": [{"from": "free Sn(NMe2)4's Sn bonded to 4 N", "eV": {"r²SCAN": 0.37, "HSE06": 0.42, "PBEsol": 0.28}, "initial-state_part_in_r²SCAN_eV": 1.32, "final-state_part_in_r²SCAN_eV": -0.95}], "in_r²SCAN": {"bader_charge_without_and_with_the_hole_e": [2.19, 2.4], "species'_gain_of_bader_electrons_with_the_hole": 0.38, "correction_for_the_hole's_images_already_included_eV": 2.69}}, {"line": "N 1s", "atom": "N2", "which_is": "N in C4H12N2Sn, bonded to 2 C and Sn, and to Hf of the surface", "atoms_like_it_with_itself": 1, "bond_lengths_ang": {"C": [1.48, 1.48], "Sn": [2.17], "surface Hf": [2.43]}, "height_over_the_clean_face's_outermost_heavy_atom_ang": 0.6, "binding_energy_eV": {"r²SCAN": 403.65, "HSE06": 403.79, "PBEsol": 403.77}, "shifts": [{"from": "free Sn(NMe2)4's N bonded to 2 C and Sn", "eV": {"r²SCAN": 0.27, "HSE06": 0.34, "PBEsol": 0.22}, "initial-state_part_in_r²SCAN_eV": 1.62, "final-state_part_in_r²SCAN_eV": -1.35}], "in_r²SCAN": {"bader_charge_without_and_with_the_hole_e": [-1.23, -1.19], "species'_gain_of_bader_electrons_with_the_hole": 0.27, "correction_for_the_hole's_images_already_included_eV": 2.71}}, {"line": "C 1s", "atom": "C3", "which_is": "C in C4H12N2Sn, bonded to 3 H and N", "atoms_like_it_with_itself": 4, "bond_lengths_ang": {"H": [1.09, 1.09, 1.1], "N": [1.48]}, "height_over_the_clean_face's_outermost_heavy_atom_ang": 1.4, "binding_energy_eV": {"r²SCAN": 290.57, "HSE06": 290.63, "PBEsol": 290.5}, "shifts": [{"from": "free Sn(NMe2)4's C bonded to 3 H and N", "eV": {"r²SCAN": -0.4, "HSE06": -0.35, "PBEsol": -0.45}, "initial-state_part_in_r²SCAN_eV": 0.76, "final-state_part_in_r²SCAN_eV": -1.16}], "in_r²SCAN": {"bader_charge_without_and_with_the_hole_e": [0.28, -0.81], "species'_gain_of_bader_electrons_with_the_hole": 0.18, "range_of_the_like_atoms'_initial-state_shifts_from_this_one_eV": [-0.15, 0.2], "correction_for_the_hole's_images_already_included_eV": 2.75}}, {"line": "N 1s", "atom": "N4", "which_is": "N in C4H12N2Sn, bonded to 2 C and Sn", "atoms_like_it_with_itself": 1, "bond_lengths_ang": {"C": [1.45, 1.45], "Sn": [2.02]}, "height_over_the_clean_face's_outermost_heavy_atom_ang": 2.4, "binding_energy_eV": {"r²SCAN": 403.55, "HSE06": 403.66, "PBEsol": 403.67}, "shifts": [{"from": "free Sn(NMe2)4's N bonded to 2 C and Sn", "eV": {"r²SCAN": 0.18, "HSE06": 0.22, "PBEsol": 0.12}, "initial-state_part_in_r²SCAN_eV": 1.09, "final-state_part_in_r²SCAN_eV": -0.91}], "in_r²SCAN": {"bader_charge_without_and_with_the_hole_e": [-1.25, -1.17], "species'_gain_of_bader_electrons_with_the_hole": 0.22, "correction_for_the_hole's_images_already_included_eV": 2.9}}, {"line": "Hf 4f7/2", "atom": "Hf5", "which_is": "surface Hf bonded to 6 O, and to N of the species", "atoms_like_it_with_itself": 1, "bond_lengths_ang": {"O": [2.07, 2.12, 2.13, 2.13, 2.2, 2.26], "species N": [2.43]}, "height_over_the_clean_face's_outermost_heavy_atom_ang": -1.8, "binding_energy_eV": {"r²SCAN": 21.39, "HSE06": 21.4, "PBEsol": 21.01}, "shifts": [{"from": "the substrate's own line", "eV": {"r²SCAN": 0.06, "HSE06": 0.09, "PBEsol": 0.04}, "initial-state_part_in_r²SCAN_eV": 0.07, "final-state_part_in_r²SCAN_eV": -0.01}], "in_r²SCAN": {"bader_charge_without_and_with_the_hole_e": [2.65, 2.77], "correction_for_the_hole's_images_already_included_eV": 2.41}}, {"line": "O 1s", "atom": "O6", "which_is": "surface O bonded to 2 Hf, and to Sn of the species", "atoms_like_it_with_itself": 1, "bond_lengths_ang": {"Hf": [2.16, 2.17], "species Sn": [2.01]}, "height_over_the_clean_face's_outermost_heavy_atom_ang": -0.6, "binding_energy_eV": {"r²SCAN": 535.57, "HSE06": 535.6, "PBEsol": 535.66}, "shifts": [{"from": "the substrate's own line", "eV": {"r²SCAN": 0.37, "HSE06": 0.4, "PBEsol": 0.32}, "initial-state_part_in_r²SCAN_eV": 0.36, "final-state_part_in_r²SCAN_eV": 0.01}], "in_r²SCAN": {"bader_charge_without_and_with_the_hole_e": [-1.3, -0.79], "correction_for_the_hole's_images_already_included_eV": 2.52}}, {"line": "O 1s", "atom": "O7", "which_is": "surface O bonded to Hf, and to Sn of the species", "atoms_like_it_with_itself": 1, "bond_lengths_ang": {"Hf": [2.01], "species Sn": [1.93]}, "height_over_the_clean_face's_outermost_heavy_atom_ang": 0.0, "binding_energy_eV": {"r²SCAN": 534.79, "HSE06": 534.78, "PBEsol": 534.9}, "shifts": [{"from": "the substrate's own line", "eV": {"r²SCAN": -0.42, "HSE06": -0.41, "PBEsol": -0.44}, "initial-state_part_in_r²SCAN_eV": -0.46, "final-state_part_in_r²SCAN_eV": 0.04}], "in_r²SCAN": {"bader_charge_without_and_with_the_hole_e": [-1.23, -0.74], "correction_for_the_hole's_images_already_included_eV": 2.57}}], "agreement_of_the_functionals": {"shifts_whose_sign_they_agree_on": 6, "shifts_whose_sign_they_disagree_on": 0, "other_shifts_within_0.1_eV_of_zero_in_one_or_more": 1, "their_mean_span": "0.09 eV, or 30% of the shifts' mean size"}, "clean_face's_top_atoms'_binding_energies_in_r²SCAN_eV": ["O bonded to H and Hf, 0.0 Å deep: 535.96", "Hf bonded to 7 O, 1.9 Å deep: 21.28", "Hf bonded to 7 O, 2.2 Å deep: 21.59", "O bonded to H and 2 Hf, 0.6 Å deep: 536.22", "O bonded to 3 Hf, 1.3 Å deep: 534.75", "O bonded to 3 Hf, 1.2 Å deep: 535.15", "Hf bonded to 6 O, 1.9 Å deep: 21.52", "O bonded to 4 Hf, 2.8 Å deep: 535.51", "O bonded to 3 Hf, 2.0 Å deep: 534.75", "O bonded to 3 Hf, 1.7 Å deep: 535.11", "O bonded to 3 Hf, 3.2 Å deep: 535.19"], "structure": {"about": "In Å, with z along the outward normal. The atoms with lines are numbered, and the rest of the species and the slab's nearest atoms follow.", "cell_ang": [[11.87, 0.0, 0.0], [-4.945, 11.033, 0.0], [0.0, 0.0, 26.0]], "atoms": ["Sn1 0.00 0.00 0.00", "N2 2.16 -0.20 0.02", "C3 2.55 -1.41 0.78", "N4 -0.83 -0.48 1.78", "Hf5 2.59 -0.28 -2.37", "O6 -1.36 -0.82 -1.23", "O7 -0.10 1.85 -0.56", "C -0.25 0.09 2.99", "C -1.30 -1.84 1.95", "H 0.59 -0.50 3.38", "H 0.08 1.11 2.81", "H -1.02 0.12 3.77", "H -0.52 -2.53 2.31", "H -1.70 -2.23 1.01", "H -2.11 -1.85 2.69", "C 2.74 0.97 0.72", "H 2.31 1.88 0.32", "H 3.82 0.99 0.54", "H 2.56 0.92 1.80", "H 2.02 -2.29 0.40", "H 2.31 -1.31 1.84", "H 3.62 -1.58 0.67", "Hf 0.10 2.16 -2.53", "O 2.64 -0.54 -4.42", "O 4.63 0.28 -2.29", "O 3.70 -2.09 -2.45", "O 2.20 1.79 -2.06", "Hf -0.43 -1.87 -2.87", "Hf -3.11 -0.04 -2.26", "O 1.29 -1.94 -1.77", "O 0.53 0.15 -3.16", "O 5.49 -2.16 -0.55", "O -2.18 -0.98 -3.74", "O -1.90 1.57 -2.60", "O 4.79 2.90 -1.22", "H 4.65 -3.74 -0.81", "O -1.64 -3.43 -2.32", "H 6.33 -2.23 -0.09", "O -1.00 3.98 -2.37", "O -4.07 -1.93 -1.88", "Hf 2.45 -3.73 -2.29", "Hf 3.13 3.66 -2.32", "H 5.31 3.65 -0.82", "Hf 5.71 -1.56 -2.49", "Hf 0.90 0.29 -5.29", "O 4.13 -4.48 -1.21"]}, "run_times": ["the ground state of a slab in VASP, in PBEsol and then r²SCAN and then HSE06, with its answer to a field (143 atoms): 3,526 s on 16 vCPUs (Intel Xeon).", "a core hole of a slab in VASP, in PBEsol and then r²SCAN and then HSE06, 7 runs (143 atoms): 2,147 to 2,729 s each on 16 vCPUs (AMD EPYC, Intel Xeon)."]}